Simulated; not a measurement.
{"formula": "AgFeS2", "space_group": "I-42d", "property": "band gap and magnetic moments under pressure", "method": {"name": "r²SCAN, from cells of slightly less and more volume with the shape and atoms relaxed, at 0 K", "program": "dft", "known_error": "In our tests of r²SCAN on nine mostly stiff crystals without moments, the gap's dE/d ln V was on average 1.0 eV from the measured one and its dE/dP 7 meV per GPa, though a soft crystal's error per GPa can be many times that, and those tests say nothing of a magnet's slopes."}, "notes": ["The remaining notes are on the crystal's structure and ground state.", "r²SCAN's large moments can open a gap in a chalcogenide or pnictide of Fe, Co or Ni that is really a metal, as FeSe is, though a real gap may also be over twice as wide.", "r²SCAN can choose the wrong magnetic order, or give one to a crystal that really has none."], "values": {"gap_slope_with_pressure_meV_per_GPa": -23.3, "gap_slope_with_log_volume_eV": 1.54, "least_direct_gap_slope_with_log_volume_eV": 1.07, "log_moment_slope_with_log_volume": 0.34, "hydrostatic_bulk_modulus_GPa": 66.1}, "structure": {"cell": {"a": 5.653, "c": 10.398}, "sites": [["Ag", "4a", 0, 0, 0], ["Fe", "4b", 0, 0, 0.5], ["S", "8d", 0.2947, 0.25, 0.125]], "relaxed_in": "r²SCAN", "starting_structure": "a measured one from the Crystallography Open Database"}, "ground_state": {"method": "r²SCAN", "program": "dft", "energy_above_hull_meV_per_atom": 0, "band_gap_eV": 0.77, "magnetic_order": "antiferromagnetic"}, "notes_on_the_results": {"notes": ["With 2% less and more volume (steps of 0.02 in ln V), and the shape and atoms relaxed, in the same magnetic order, the pressure changes by +1.38 and −1.27 GPa, which is a bulk modulus of 66.1 GPa. Each 1% of volume changes a by 0.27% and c by 0.46%.", "The r²SCAN gap changes by −32 meV when squeezed and by +30 meV when stretched, so dE/d ln V is 1.54 eV and dE/dP is −23.3 meV per GPa.", "The least direct gap changes by −22 meV when squeezed and by +20 meV when stretched, so its dE/d ln V is 1.07 eV and its dE/dP is −16.1 meV per GPa.", "The integral of the spin density's size, which is 0.97 μB per atom, changes by −0.70% when squeezed and by +0.65% when stretched, so d ln m/d ln V is 0.34."]}, "run_times": {"this_property": ["r²SCAN relaxation in a fixed cell, 5 runs (8 atoms, 245 k-points, spin-polarised): from 9 s (1 step) to 16 s (2 steps) on 16 vCPUs (AMD EPYC), summing to 62 s.", "r²SCAN single point with band energies, 3 runs (8 atoms, 245 k-points, bands at 46 k-points, spin-polarised): 11 to 15 s each on 16 vCPUs (AMD EPYC), summing to 38 s.", "Together these used 27 vCPU-minutes."]}}